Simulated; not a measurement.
{"material": "amorphous Hf₅₉Zr₄₁ oxide", "nominal_atomic_percent": {"Hf": 19.67, "O": 66.67, "Zr": 13.67}, "how_its_cells_were_made": "The learned potential PET-MAD-S 1.6 cooled 6 melts of about 102 atoms (starting temperature 3900 to 4400 K) at 86 to 97 K/ps, with its pressure corrected to DFT's, to 45% of their starting temperature, and then to 300 K in a few ps. VASP, in r²SCAN+rVV10 without spin, then relaxed each glass's atoms and volume at 0 K. Springs kept the hot anions from pairing. So fast a quench leaves more disorder than a real glass has, and the composition may really crystallise or unmix.", "cell": "Number 4 of 6. One cell's values scatter about the glass's.", "atoms_in_the_cell": {"Hf": 20, "O": 68, "Zr": 14}, "structure": {"method": "A learned potential's quench, last relaxed in r²SCAN+rVV10 by our DFT code.", "cubic_cell_side_angstrom": 10.77, "positions_angstrom": {"Hf": [[1.56, 1.06, 8.41], [2.6, 9.55, 6.16], [4.67, 10.61, 8.68], [1.2, 4.64, 2.87], [7.5, 10.04, 1.41], [3.67, 4.86, 0.81], [9.39, 6.91, 3.25], [4.65, 1.23, 5.65], [5.85, 8.56, 4.25], [4.34, 5.34, 5.25], [5.08, 7.91, 0.73], [2.74, 10.17, 0.65], [6.94, 2.3, 0.16], [10.41, 9.91, 2.97], [0.52, 6.46, 6.25], [7.84, 0.03, 8.7], [1.44, 4.37, 8.96], [2.03, 3.18, 5.88], [7.21, 7.62, 8.93], [8.7, 8.61, 6.09]], "O": [[1.19, 9.9, 7.57], [8.36, 0.58, 10.64], [8.83, 3.2, 10.56], [3.69, 4.47, 9.6], [4.3, 7.18, 4.37], [6.02, 4.76, 4.36], [0.63, 8.18, 2.29], [3.25, 8.56, 1.84], [10.55, 5.74, 1.88], [4.39, 9.49, 10.43], [8.77, 9.0, 9.06], [8.15, 6.09, 1.49], [5.91, 9.07, 2.37], [9.02, 3.93, 6.55], [0.83, 0.22, 1.47], [9.91, 8.7, 4.5], [0.6, 3.26, 4.27], [5.22, 6.03, 1.61], [3.27, 0.7, 2.12], [4.19, 5.64, 7.22], [0.79, 2.51, 9.76], [1.59, 8.88, 10.35], [5.44, 7.04, 9.54], [2.82, 3.37, 2.18], [6.14, 0.89, 1.51], [10.19, 4.68, 8.98], [1.04, 4.66, 6.84], [1.45, 4.99, 0.18], [6.38, 9.53, 8.12], [2.63, 4.76, 4.55], [3.01, 0.66, 9.78], [2.16, 7.57, 5.83], [5.65, 1.83, 4.1], [7.27, 9.53, 5.08], [9.37, 6.52, 5.43], [10.7, 0.87, 4.04], [3.35, 6.82, 10.71], [8.85, 8.77, 2.21], [0.65, 6.33, 4.13], [0.63, 1.83, 6.71], [0.11, 2.8, 1.87], [6.38, 3.48, 9.43], [8.0, 5.85, 9.5], [10.71, 0.15, 9.51], [4.49, 9.95, 5.2], [2.61, 2.93, 7.93], [7.4, 7.18, 6.91], [4.18, 3.34, 6.01], [7.61, 3.1, 2.05], [8.68, 4.69, 3.73], [10.32, 7.85, 7.3], [3.23, 0.51, 7.13], [5.31, 3.51, 1.15], [9.01, 0.62, 2.2], [10.41, 7.2, 10.36], [6.94, 8.64, 0.07], [6.58, 4.51, 7.13], [8.46, 1.93, 8.17], [5.43, 1.6, 7.46], [7.3, 6.96, 3.94], [2.52, 6.08, 2.24], [8.28, 1.96, 4.84], [1.66, 6.49, 8.52], [1.8, 9.63, 4.21], [2.83, 1.66, 4.63], [6.14, 0.8, 9.7], [8.98, 10.53, 6.9], [3.76, 8.81, 7.78]], "Zr": [[8.23, 3.99, 8.45], [9.18, 2.55, 3.25], [1.55, 1.57, 3.03], [2.27, 7.72, 3.64], [9.42, 1.71, 6.38], [4.74, 1.99, 2.43], [3.6, 7.0, 8.6], [9.56, 5.44, 0.05], [7.75, 5.29, 5.58], [6.85, 4.99, 2.46], [10.25, 1.55, 0.2], [0.04, 8.86, 8.98], [4.86, 3.63, 8.03], [1.4, 7.12, 0.67]]}}, "density": {"method": "The volume that VASP's r²SCAN+rVV10 gave after the learned potential's quench.", "known_error": "It was 4% from the measured density (root mean square) in 45 oxide glasses and dense films.", "g_per_cm3": 7.89}, "thermal_conductivity": {"method": "Calculated by the harmonic theory of Allen and Feldman, in r²SCAN+rVV10 without spin, by our plane-wave PAW DFT code. That relaxed the cell's atoms again at its volume, to 0.003 eV/Å, and found its force constants by perturbation theory, at 500 eV and Γ. They were interpolated to 4×4×4 wavevectors, with the long-ranged forces of the Born charges. A mode's diffusivity sums its couplings to the others by the heat flux, and we gave that sum's delta function a Gaussian's standard deviation of 1.1 meV, which is four spacings of the lower half of the modes. The modes have Bose–Einstein statistics, and the structure is frozen at every temperature. Anharmonicity, the long free paths of sound waves, any electrons' heat and a film's interfaces are left out.", "known_error": "It usually reads low, and it failed its check on films. For about 55 bulk oxide glasses at room temperature, it gave a median 0.8 of the measured value, and 0.65 to 1.1 for eight in ten. About a quarter of those were measured as diffusivities, which we multiplied by our own heat capacities. For 19 oxide and nitride films the median was 0.8 too, but that range was 0.5 to 1.6, and it predicted the changes between one laboratory's films no better than assuming none. In–Zn and In–Ga–Zn oxides read 0.45 to 0.75, and no oxide of Hf or Zr could be checked. Other temperatures are nearly unchecked, and the cold values can be much lower still, as Si₃N₄'s was at 100 K.", "at_300_k_w_per_m_k": 0.94, "along_x_y_and_z_at_300_k_w_per_m_k": [0.914, 0.914, 0.992], "by_temperature_w_per_m_k": {"100 K": 0.444, "150 K": 0.628, "200 K": 0.767, "250 K": 0.868, "300 K": 0.94, "400 K": 1.03, "500 K": 1.08, "600 K": 1.11}}, "dielectric_response": {"method": "Perturbation theory in r²SCAN+rVV10 by our DFT code, on a shifted 2×2×2 mesh, with the ions' part from the harmonic modes at Γ. One soft mode can dominate that part in a cell.", "known_error": "These weren't themselves checked against measurements. In 356 oxide cells both constants were a median 2% above those of a method in VASP, whose static constant erred by about 25% against measured oxides. That one was 1.6 to 1.8 times too high for five of nine films with much La or Zr, and only 0.4 to 0.6 of the four highest measured constants, those of Nb₂O₅, SrTa₂O₆, LaLuO₃ and a bismuth borate.", "electronic_dielectric_constant": 4.56, "static_dielectric_constant": 21.4, "mean_born_charges_e": {"Hf": 5.07, "O": -2.54, "Zr": 5.08}}, "run_times": ["r²SCAN+rVV10 relaxation, perturbation theory with a field and Allen–Feldman sums in our DFT code (102 atoms): 785 s on 16 vCPUs (AMD EPYC)."]}